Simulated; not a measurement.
{"material": "amorphous Zr₆₁Ta₃₃Nb₆ oxide", "family": "optical oxide films and glasses", "design": {"base": "Zr", "second": "Nb", "second_percent": 6, "third": "Ta", "third_percent": 33, "fourth": null, "fourth_percent": 0}, "nominal_atomic_percent": {"Nb": 1.88, "O": 68.7, "Ta": 10.33, "Zr": 19.09}, "method": "One cell of this glass, which learned potentials quenched from the melt and DFT then relaxed. One cell's values scatter about the glass's. Springs kept the hot anions from pairing. So fast a quench leaves more disorder than a real glass has, and the composition may really crystallise or unmix. VASP then calculated the cells in r²SCAN+rVV10 at one k-point, without spin. A cell counts as relaxed if no force is over 0.15 eV/Å. A learned potential proposes how the ions follow a strain or a field, and directions in which it slides are pinned. That can leave one cell's modulus a fifth too high. The moduli are Voigt's averages, an upper bound. Neighbours are counted within 1.32 times the cation's usual distance to its three nearest anions, and their means are over the cations. The mean bond length averages each kind of bond's median. The formation energy is from the elements' crystals and molecules, whose runs had their own cutoff and k-meshes, with no correction. The electrons' responses are plain r²SCAN's. The spectrum is of independent electrons on a finer mesh, with the empty bands raised by HSE06's shift. Tauc's line is fitted where α is 30,000 to 200,000 per cm, and no gap is given where it ends well below the cells' lowest transitions. The index is at 633 nm, from ε∞ in a finite field, with that spectrum's dispersion.", "check_against_measurements": {"summary": "Against measurements on dense films and bulk glasses of oxides and oxynitrides, this method's mean error, and its root-mean-square error in a change, were: density 1% low and 5% (45 cases); Young's modulus 18% low and 21% (29 cases); index 1% high and 3% (34 cases); dielectric constant κ 3% low and 37% (76 cases); Tauc gap 13% low and 23% (31 cases, and 1 with no value). Over amorphous materials of all sorts, they were 1% high and 2% for 50 bond lengths, and 1% high and 13% for 53 coordination numbers. No formation energy or thermal conductivity was compared.", "properties": {"density": {"bar": "met", "least_change_taken_as_resolved": "12%"}, "Young's modulus": {"bar": "missed, with an error in a change of 21% (23% among films), against a bar of 11% and 64% for predicting no change", "least_change_taken_as_resolved": "26%"}, "refractive index": {"bar": "missed, with an error in a change of 4.1% among films, against a bar of 3.5% and 19% for predicting no change", "least_change_taken_as_resolved": "7%"}, "dielectric constant κ": {"bar": "missed, with an error in a change of 37% (45% among films), against a bar of 15% and 90% for predicting no change", "least_change_taken_as_resolved": "57%"}, "Tauc gap": {"bar": "missed, with an error in a change of 23%, against a bar of 9% and 39% for predicting no change", "least_change_taken_as_resolved": "26%"}, "mean bond length": {"bar": "missed, with an error in a change of 2.7% among films, against a bar of 2% and 22% for predicting no change", "least_change_taken_as_resolved": "4%"}, "mean coordination number": {"bar": "missed, with an error in a change of 13% (15% among films), against a bar of 10% and 69% for predicting no change", "least_change_taken_as_resolved": "17%"}}}, "known_limit": "In the comparison with measurements, five of nine films with much La or Zr had a calculated κ of 1.6 to 1.8 times the measured one, though two of LaLuO₃ had a third too little. So a rise in κ that comes from adding either may not be real.", "atoms_in_the_cell": {"Nb": 1, "O": 68, "Ta": 11, "Zr": 19}, "density_g_per_cm3": 6.536, "youngs_modulus_gpa": 132.38, "mean_coordination": 6.29, "mean_bond_length_angstrom": 2.087, "formation_energy_ev_per_atom": -3.388, "static_dielectric_constant": 20.775, "refractive_index": 2.186, "tauc_gap_ev": 4.7, "bulk_modulus_gpa": 98.804, "shear_modulus_gpa": 51.845, "electronic_dielectric_constant": 4.597, "hse06_gap_between_levels_at_gamma_ev": 4.606, "failures": [], "structure_from_the_learned_potential": {"cubic_cell_side_angstrom": 10.856, "positions_angstrom": {"Nb": [[9.025, 6.064, 1.06]], "O": [[3.829, 7.712, 6.117], [9.211, 9.892, 5.305], [1.542, 1.268, 6.518], [5.482, 7.036, 0.316], [6.139, 0.564, 7.458], [9.649, 2.578, 7.067], [7.712, 7.485, 4.251], [3.084, 10.071, 5.141], [6.014, 1.715, 9.952], [8.017, 1.399, 5.429], [0.949, 3.954, 7.403], [3.071, 0.043, 2.874], [0.914, 7.939, 4.712], [3.67, 5.272, 3.91], [5.987, 5.722, 2.742], [10.779, 10.652, 7.921], [6.232, 5.455, 5.221], [8.521, 0.366, 7.582], [2.345, 7.53, 9.701], [4.062, 2.02, 5.476], [6.183, 2.922, 3.865], [0.581, 3.585, 1.773], [8.741, 4.68, 5.067], [6.982, 2.158, 1.555], [2.292, 9.643, 7.669], [7.627, 10.393, 2.143], [2.01, 8.964, 1.447], [3.765, 5.044, 6.411], [10.779, 6.602, 0.666], [4.778, 8.877, 8.516], [10.026, 9.527, 0.042], [9.556, 6.392, 3.07], [9.193, 3.874, 10.798], [6.153, 3.323, 6.688], [10.595, 2.634, 4.828], [8.044, 7.644, 1.346], [4.779, 10.073, 0.467], [0.992, 4.677, 9.911], [7.175, 9.751, 10.116], [8.152, 4.737, 2.075], [8.082, 8.743, 7.773], [10.207, 7.951, 8.997], [0.687, 0.759, 1.688], [3.068, 2.492, 0.604], [8.038, 2.892, 8.807], [9.613, 5.107, 7.774], [9.599, 7.177, 6.246], [6.016, 4.145, 10.267], [3.646, 0.818, 9.646], [8.848, 1.025, 10.673], [1.614, 10.239, 10.204], [3.499, 4.544, 10.135], [0.782, 5.172, 5.009], [4.6, 6.224, 8.529], [7.039, 6.351, 7.961], [0.699, 0.309, 4.336], [3.613, 2.932, 8.262], [6.148, 10.628, 4.486], [5.36, 8.423, 2.707], [0.645, 2.02, 9.455], [2.136, 2.439, 3.641], [6.095, 8.475, 5.98], [2.646, 5.694, 1.437], [8.035, 6.219, 10.115], [1.945, 6.596, 7.286], [10.432, 9.244, 2.804], [9.309, 1.522, 2.861], [3.183, 7.798, 3.65]], "Ta": [[7.398, 2.102, 7.192], [1.971, 4.228, 0.588], [3.079, 8.091, 8.048], [0.372, 2.137, 2.988], [4.345, 2.76, 9.934], [7.662, 5.685, 3.755], [10.355, 4.21, 5.935], [7.756, 2.55, 10.799], [8.995, 6.94, 7.941], [2.606, 1.058, 4.921], [6.126, 5.96, 9.786]], "Zr": [[10.253, 0.748, 6.11], [10.244, 3.461, 8.997], [6.542, 8.978, 1.148], [2.393, 6.409, 5.148], [2.581, 4.828, 8.175], [4.311, 6.564, 2.351], [7.382, 10.053, 6.187], [4.758, 9.103, 4.545], [9.596, 10.698, 1.591], [9.721, 7.997, 4.332], [4.859, 3.826, 4.998], [9.172, 9.926, 9.062], [5.507, 6.566, 6.651], [2.887, 10.85, 0.822], [0.83, 8.256, 10.751], [1.618, 9.377, 3.416], [5.477, 10.539, 9.337], [1.72, 0.632, 8.549], [7.228, 1.328, 3.439]]}}, "structure_relaxed_by_dft": {"cubic_cell_side_angstrom": 10.761, "positions_angstrom": {"Nb": [[9.036, 5.917, 0.965]], "O": [[3.796, 7.666, 6.03], [9.063, 9.709, 5.249], [1.598, 1.312, 6.472], [5.395, 7.074, 0.259], [6.075, 0.588, 7.449], [9.508, 2.546, 7.07], [7.611, 7.062, 4.049], [2.907, 9.896, 5.167], [6.007, 1.775, 9.915], [7.92, 1.368, 5.459], [0.94, 3.884, 7.35], [3.135, 10.749, 2.955], [0.784, 7.744, 4.572], [3.609, 5.191, 3.81], [5.877, 5.547, 2.485], [10.738, 10.63, 7.875], [6.075, 5.39, 5.063], [8.445, 0.344, 7.555], [2.394, 7.486, 9.606], [4.221, 1.845, 5.276], [6.437, 3.229, 3.879], [0.539, 3.572, 1.768], [8.606, 4.487, 5.023], [6.609, 2.02, 1.588], [2.397, 9.651, 7.686], [7.596, 10.289, 2.208], [2.027, 8.891, 1.454], [3.712, 4.957, 6.31], [10.705, 6.613, 0.643], [4.88, 8.807, 8.408], [9.985, 9.566, 0.001], [9.354, 5.915, 2.882], [9.242, 4.197, 10.601], [6.103, 3.319, 6.699], [10.531, 2.568, 4.879], [8.04, 7.538, 1.296], [4.781, 9.971, 0.502], [1.012, 4.72, 9.78], [7.231, 9.776, 10.081], [7.921, 4.286, 1.75], [7.961, 8.616, 7.685], [10.153, 7.876, 8.877], [0.728, 0.735, 1.771], [3.097, 2.519, 0.681], [8.0, 2.888, 8.928], [9.531, 5.031, 7.725], [9.444, 7.005, 6.116], [5.978, 4.184, 10.241], [3.663, 0.841, 9.636], [8.853, 1.427, 0.178], [1.664, 10.201, 10.146], [3.504, 4.559, 10.062], [0.749, 5.073, 4.906], [4.53, 6.214, 8.374], [6.964, 6.19, 7.798], [0.663, 0.296, 4.32], [3.515, 2.873, 8.218], [6.03, 10.612, 4.431], [5.346, 8.299, 2.699], [0.77, 2.069, 9.562], [2.144, 2.432, 3.647], [6.09, 8.386, 5.745], [2.527, 5.71, 1.402], [7.922, 6.31, 9.925], [1.933, 6.569, 7.203], [10.257, 9.104, 2.751], [9.199, 1.553, 2.931], [3.106, 7.726, 3.599]], "Ta": [[7.36, 2.132, 7.272], [1.927, 4.206, 0.572], [3.145, 8.049, 7.96], [0.366, 2.152, 3.02], [4.331, 2.768, 9.89], [7.467, 5.193, 3.558], [10.236, 4.192, 5.924], [7.619, 2.847, 0.229], [8.886, 6.844, 7.863], [2.62, 1.006, 4.884], [6.039, 5.982, 9.652]], "Zr": [[10.127, 0.728, 6.056], [10.183, 3.402, 8.969], [6.563, 8.862, 1.17], [2.328, 6.332, 5.064], [2.55, 4.815, 8.123], [4.23, 6.517, 2.266], [7.247, 10.019, 6.135], [4.634, 9.078, 4.436], [9.498, 10.689, 1.569], [9.449, 7.806, 4.201], [4.764, 3.774, 4.954], [9.117, 9.769, 8.935], [5.496, 6.542, 6.489], [2.916, 0.024, 0.87], [0.883, 8.267, 10.63], [1.494, 9.257, 3.407], [5.485, 10.495, 9.324], [1.786, 0.737, 8.489], [7.139, 1.361, 3.436]]}}, "run_times": ["melt and quench on the learned potential PET-MAD-S 1.6 (with VASP's single points, to correct its pressure), 6 runs (99 atoms): 7,090 to 7,697 s each on 4 vCPUs (AMD EPYC).", "r²SCAN+rVV10 relaxation in VASP, 6 runs (99 atoms): 377 to 1,025 s each on 16 vCPUs (AMD EPYC, Intel Xeon).", "r²SCAN response to a field in VASP, 4 runs (99 atoms): 1,644 to 1,922 s each on 16 vCPUs (AMD EPYC).", "r²SCAN+rVV10 force constants in VASP, 4 runs (99 atoms): 458 to 792 s each on 16 vCPUs (AMD EPYC, Intel Xeon).", "r²SCAN+rVV10 elastic constants in VASP, 6 runs (99 atoms): 741 to 1,479 s each on 16 vCPUs (AMD EPYC, Intel Xeon).", "HSE06 levels in VASP, 4 runs (99 atoms): 213 to 729 s each on 16 vCPUs (AMD EPYC).", "r²SCAN optical spectrum in VASP, 4 runs (99 atoms): 616 to 1,154 s each on 16 vCPUs (AMD EPYC, Intel Xeon)."]}